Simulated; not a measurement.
{"formula": "KCoO2", "space_group": "I-42d", "property": "orbital make-up of the electronic states", "method": {"name": "r²SCAN+U (U = 2.3 eV on Co), with Löwdin's projections of the states", "program": "our DFT code", "known_error": "In our tests on eleven compounds of Cr to Ni, VASP's U, which acts on other orbitals than our DFT code's, gave the d states 1 to 9 points more of the valence edge, in one made the lowest empty state another band's, and moved the d states' centre up by up to 0.4 eV and the anion's p down by up to 0.6 in the five where those were compared, while another choice of orbitals often changes a share by 10 to 60% of itself."}, "notes": ["Our DFT code projects the states on free atoms' orbitals, made orthogonal by Löwdin's method, and our own script averages over energy, so counts and shares are approximate.", "A shell's centre is the mean energy of the middle 80% of its filled states, over all its element's atoms, and its marks are the means around their 10% and 90% points. Its count includes its share of the bonds, so a formally empty shell has one too.", "What a shell has below the lowest energy that is counted, as in the 2s bands of N, O and F, is left out, so its count can be short.", "Energies are from the valence-band top, and states are counted down to −12 eV, or −17 for K 3p. A shell may have gaps between its marks, so its centre is a mean and needn't be a level. Weight in a distant band can pull a mark far out, and the centre too.", "The U lowers the filled states of the shell that it acts on and raises the empty ones, so these figures depend on its size.", "The shares of the highest filled and the lowest empty state are means over any states that are degenerate with them. Those within 0.3 eV can differ, since a flatter band nearby can outweigh that state.", "The rest of the states lies in shells that aren't named, such as most elements' outer s, or in no orbital, as between the atoms. Most metals' empty p shells aren't projected on, so their neighbours' counts and shares take in part of that weight.", "The remaining notes are on the crystal's structure and ground state.", "In our tests on oxides, the gap in r²SCAN with a U missed measured ones by 0.5 eV on average, and was about as often too wide as too narrow.", "r²SCAN+U can choose the wrong magnetic order, or give one to a crystal that really has none."], "caution": "The crystal's structure or ground state is in some doubt; see the notes after the results.", "structure": {"cell": {"a": 5.784, "c": 7.062}, "sites": [["K", "4a", 0, 0, 0], ["Co", "4b", 0, 0, 0.5], ["O", "8d", 0.3716, 0.25, 0.125]], "relaxed_in": "r²SCAN+U (U = 2.3 eV on Co)", "starting_structure": "a calculated one from the Open Quantum Materials Database"}, "values": {"filled_shells": {"K 3p": {"electrons_per_atom": 6.0, "centre_eV": -12.83, "lower_mark_eV": -13.1, "upper_mark_eV": -12.6}, "Co 3d": {"electrons_per_atom": 6.8, "centre_eV": -4.55, "lower_mark_eV": -6.5, "upper_mark_eV": -1.1}, "O 2p": {"electrons_per_atom": 5.2, "centre_eV": -2.69, "lower_mark_eV": -5.5, "upper_mark_eV": -0.8}}, "shares_within_0.3_eV_of_the_valence_band_top_percent": {"O 2p": 56, "Co 3d": 40, "the rest": 3}, "shares_within_0.3_eV_of_the_conduction_band_bottom_percent": {"Co 3d": 80, "O 2p": 17, "the rest": 3}, "shares_of_the_highest_filled_state_percent": {"O 2p": 58, "Co 3d": 36, "the rest": 7}, "shares_of_the_lowest_empty_state_percent": {"Co 3d": 86, "O 2p": 9, "the rest": 5}}, "ground_state": {"method": "r²SCAN+U", "program": "our DFT code", "energy_above_hull_meV_per_atom": 18, "magnetic_order": "antiferromagnetic"}, "notes_on_the_results": {"notes": ["The highest energy at which K 3p holds most of the states is −12.58 eV, and the next band begins 5.60 eV above that.", "The remaining notes are on the crystal's structure and ground state.", "The crystal lies 18 meV per atom above another structure of this formula, a measured one (COD 1527585) in space group P4/nmm.", "The electrons with a U may settle in several states, and this is the lowest that a search found in this cell."]}, "run_times": {"this_property": ["Our DFT code, r²SCAN+U single point with density of states (8 atoms, 6×6×6 k-mesh, 14×14×14 k-mesh for the density of states, spin-polarised): 47 s on 16 vCPUs (AMD EPYC)."]}}